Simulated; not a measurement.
{"formula": "NiRhPt2", "space_group": "P4/mmm", "property": "optical response and colour of a metal", "method": {"name": "r²SCAN", "program": "dft", "known_error": "In our tests on 21 metals, its reflectance near 633 nm missed the measured one by 4 percentage points in the median, but by 19 to 28 in copper, TiN and AuAl₂, and in an earlier test by 38 in VN."}, "notes": ["The spectrum is that of independent particles, without local fields or spin–orbit coupling. The free electrons' damping isn't calculated, but taken as 0.1 eV. The transitions between bands are smeared by 0.1 eV, and their lifetimes, which would smooth peaks and dips, are left out.", "A reflectance is a flat surface's at normal incidence, and the colour is that of its mirror reflection in daylight. They and ε are means over polarisations. The film is free-standing and has that mean ε, and the sunlight is AM1.5G. The sphere is far smaller than the wavelength, and a value for a range is a mean over photon energy.", "These are the figures of the magnetic order that is given, and can change much with that order. The plasma energy and colour can be far off if the moments are false.", "The lowest plasmon is taken as the first energy at which ε₁ rises through zero with an ε₂ under 2, or under 5 if that zero is sharp.", "The remaining notes are on the crystal's structure and ground state.", "The magnetic orders were compared without spin–orbit coupling, which is strong on Rh, and can change which is lowest.", "r²SCAN can give a metal moments that are too large, or that the real one lacks, and can choose the wrong order."], "values": {"unscreened_plasma_energy_of_free_electrons_eV": 7.07, "least_unscreened_plasma_energy_over_polarisations_eV": 6.48, "polarisation_of_plasmon_and_onset": "across c", "lowest_plasmon_eV": null, "interband_onset_eV": null, "reflectance_percent": {"450 nm": 67, "550 nm": 72, "633 nm": 73, "650 nm": 73}, "permittivity_at_633_nm": {"ε1": -20, "ε2": 27}, "interband_ε2": {"0.5 eV": 102, "0.75 eV": 61, "1 eV": 46, "1.25 eV": 43, "1.5 eV": 35, "2 eV": 26, "3 eV": 14, "5 eV": 5.1}, "plasmonic_quality_−ε1/ε2_at_633_nm": 0.71, "colour_CIELAB": {"L*": 88, "a*": 0, "b*": 4, "C*": 4}, "sunlight_absorbed_by_an_opaque_piece_percent": 25, "daylight_through_a_10_nm_film_percent": 16, "width_of_hyperbolic_range_eV": 0.0, "absorption_of_a_small_sphere_in_water_um2_per_um3": {"400 to 700 nm": 11, "700 to 1350 nm": 2.7}, "mean_interband_ε2_from_800_to_2500_nm": 53}, "structure": {"cell": {"a": 2.717, "c": 7.54}, "sites": [["Ni", "1a", 0, 0, 0], ["Rh", "1b", 0, 0, 0.5], ["Pt", "2h", 0.5, 0.5, 0.2368]], "relaxed_in": "r²SCAN", "starting_structure": "a calculated one from the Alexandria database"}, "ground_state": {"method": "r²SCAN", "program": "dft", "energy_above_hull_meV_per_atom": 20, "magnetic_order": "ferromagnetic"}, "notes_on_the_results": {"notes": ["The free electrons' plasma energy is 7.07 eV (7.3 across c and 6.5 along c). The plasmon is given for light polarised across c, where the crystal conducts best. That polarisation's ε₁ first rises through zero at 8.31 eV, but with an ε₂ of 3.0 that is too damped to count as a plasmon. With such a loss a zero counts only if its width is under a fifth of its energy, and this one's width is 5.51 eV. That polarisation has no plasmon up to 24 eV.", "For light polarised across c, the ε₂ of the transitions between bands is already over 1 at 0.3 eV, the lowest energy that is looked at, so no onset is given.", "The absorption of a small sphere of it in water has no strong, clear peak between 0.5 and 5 eV, but rises to 104 μm² per μm³ by 5 eV. The sphere's plasmon needs ε₁ near −3.5 and a small ε₂.", "From 7.65 eV to 8 eV, the highest that is looked at, ε₁ is negative for one polarisation and positive for another. But to count as hyperbolic it has to be larger in size than ε₂ in both, and no such range is 0.05 eV wide. Within that stretch it comes nearest at 7.93 eV, where ε is −0.37 + 3.2i across c and 0.35 + 3.1i along c."]}, "run_times": {"this_property": ["r²SCAN single point with independent-particle optics (4 atoms, 3,888 k-points, 77 bands, k·p interpolation between the k-points, spin-polarised): 3.9 min on 4 vCPUs (Intel Xeon)."]}}